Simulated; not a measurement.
{"material": "amorphous SiO₂/largely crystalline HfO₂ with an oxide layer of 75% Mo and 25% Te", "family": "dipole layers between amorphous silica and largely crystalline hafnia", "design": {"dopant": "Te", "codopant": "Mo", "share": 75}, "added_cations_1e14_per_cm2": {"Mo": 5.44, "Te": 1.81}, "method": "Learned potentials made this structure. NEP89 quenched the two films, and PET-MAD relaxed them, and then, with every mass set to 25 u, melted the middle of the stack at 5000 K, held it at 3200 K for 4.5 ps, cooled it to 1400 K in 9 ps and then to 100 K, and relaxed it. r²SCAN at 500 eV (PAW, Γ point, dipole correction) then relaxed it for up to 12 steps, towards 0.12 eV/Å. Atoms tagged 0 stayed where the potentials put them, and those tagged 2 moved as one body. The undoped stacks' and crystalline oxides' values were calculated beforehand in the DFT code, with the same PAW files. A threshold shift is the vacuum step of a blank, which is the same stack with a layer of HfO₂, less this stack's.", "check_against_measurements": "This method missed its check: for six elements, differences between mean shifts were 0.32 V off, where 0.25 was allowed and predicting no change gives 0.44. That supports a large change's direction, and not its size. The other quantities are unchecked. No measured shift was compared for Mo. No measured shift was compared for Te.", "limits": "There is no silicon channel, gate metal or fixed charge, and the layer was put at the interface by hand. The potentials have no explicit long-range electrostatics. PET-MAD's energies favour large dipoles more than r²SCAN's do, so it probably exaggerates differences between layers. The slab's free faces can set its gap. The melt's height is fixed by an assumed volume for each oxide, which the added thickness mostly repeats.", "note": "This is one small glass. Its step scatters from glass to glass by 0.6 to 1.2 V, depending on the layer, so only the mean of many is a prediction. A state's shares are as the DFT code divides it among the atoms, and another division would give other shares.", "zero_of_the_shifts": "The blank only adds HfO₂ to HfO₂, which should shift nothing, yet its vacuum step lies 0.26 ± 0.05 V from that of the stack with no layer, for an unknown cause. So the zero of these shifts is unsure by about that much, and those from the blank were mostly more negative than the measured ones.", "threshold_shift_of_all_cells_V": {"mean": -0.479, "standard_error": 0.072, "cells": 123, "mean_from_the_stack_with_no_layer": -0.195}, "r2SCAN": {"vacuum_step_hafnia_less_silica_eV": -0.45, "slab_gap_eV": 1.949, "highest_filled_state_shares": {"O": 0.96, "Si": 0.0, "Hf": 0.04, "Mo": 0.0, "Te": 0.0}, "lowest_empty_state_shares": {"O": 0.41, "Si": 0.0, "Hf": 0.02, "Mo": 0.56, "Te": 0.01}, "threshold_shift_V": -1.167, "largest_force_left_eV_per_angstrom": 0.112, "dopants": {"Mo": {"effective_coordination_number": 4.04, "oxygen_bond_angstrom": 1.794, "share_of_its_oxygens_on_Si": 0.0, "share_of_its_oxygens_on_Hf": 0.58}, "Te": {"effective_coordination_number": 3.27, "oxygen_bond_angstrom": 1.923, "share_of_its_oxygens_on_Si": 0.43, "share_of_its_oxygens_on_Hf": 0.0}}, "Si_O_Si_bridges": 46, "oxygens_on_one_Si": 4, "O_O_bonds": 0}, "structure_from_the_learned_potentials": {"cell_angstrom": [10.5, 10.5, 31.0], "elements": "O O O O Si O Si O O O O O Si O O Si Si Si O Si Si O O O Si O Si O O Si O O O Si O O O O O Si Si O O Si O O O O O Si Si O O O O O O Si Si O Si O O O Si Si O O Si O O Si O O Hf Hf O O O O O O O O O Hf Hf O Hf O Hf Hf Hf Hf O O Hf O Hf O O O O O O O O Hf Hf O Hf Hf Hf O O O Hf O O O O O O Hf O Hf O O O O O O Hf Hf O O O Hf O O O O Hf Hf O O O O O O O O O Mo O Mo Mo Mo Mo Te O Te O O O O Mo O O O O O O O", "tags": "101100001101111010111001000011101101111100010001011101000000111001010010112112121122211212111222212212111212222211222221211211111212212111122212111111111111111111111111111111", "positions_angstrom": [[4.143, 7.74, 10.572], [8.443, 6.073, 8.006], [6.149, 5.465, 12.394], [5.538, 0.55, 14.774], [9.724, 2.888, 8.487], [2.887, 0.908, 8.191], [4.263, 3.494, 7.159], [10.034, 6.24, 5.996], [0.909, 9.35, 10.204], [1.799, 3.41, 12.351], [4.219, 4.968, 6.492], [10.237, 6.613, 10.404], [3.614, 1.758, 9.373], [5.505, 5.584, 9.826], [1.412, 6.034, 12.432], [7.697, 0.242, 6.017], [2.133, 1.809, 12.101], [8.454, 5.959, 6.372], [5.107, 9.869, 11.966], [2.514, 4.896, 12.154], [5.034, 6.01, 13.465], [3.634, 6.554, 8.354], [2.22, 6.694, 6.19], [9.001, 2.12, 9.795], [1.938, 1.7, 7.105], [7.77, 4.581, 5.782], [6.352, 8.117, 6.276], [4.83, 7.526, 6.132], [7.994, 5.685, 10.503], [5.951, 0.232, 10.888], [8.81, 3.084, 12.331], [3.028, 2.708, 6.403], [8.919, 8.815, 9.193], [9.197, 5.732, 9.438], [8.655, 2.882, 7.299], [6.78, 3.458, 10.686], [7.459, 5.113, 17.232], [3.747, 4.978, 13.222], [2.545, 1.814, 10.558], [8.006, 2.451, 11.069], [7.491, 9.409, 8.66], [9.236, 10.458, 5.573], [0.541, 7.594, 8.09], [1.136, 9.492, 11.804], [6.641, 9.567, 5.544], [3.904, 3.24, 8.751], [10.012, 4.357, 9.122], [6.659, 9.652, 9.976], [6.643, 8.289, 7.859], [4.059, 6.283, 9.864], [6.582, 5.053, 10.888], [2.633, 9.086, 12.228], [7.672, 0.173, 7.651], [0.122, 8.342, 12.416], [0.144, 10.117, 7.858], [0.609, 8.67, 5.689], [5.844, 3.1, 6.988], [0.024, 8.908, 8.938], [0.727, 7.261, 6.49], [7.322, 1.73, 5.464], [0.008, 6.743, 12.026], [3.385, 1.432, 13.081], [3.078, 5.251, 10.672], [1.306, 0.767, 5.933], [0.179, 10.134, 6.228], [4.13, 8.558, 11.969], [0.671, 2.4, 7.906], [9.412, 5.898, 12.929], [3.73, 6.478, 6.756], [7.495, 7.1, 5.73], [4.971, 1.122, 9.963], [7.357, 3.101, 6.371], [7.282, 8.164, 16.022], [7.114, 9.638, 20.504], [7.374, 7.11, 25.108], [2.601, 3.598, 21.73], [6.103, 10.483, 17.549], [8.522, 1.86, 25.535], [2.112, 5.608, 21.586], [8.848, 3.612, 23.722], [3.988, 1.971, 17.856], [4.738, 7.88, 17.691], [3.272, 5.356, 25.533], [0.874, 3.607, 23.53], [0.835, 8.86, 25.488], [3.225, 0.073, 21.098], [0.102, 2.108, 20.153], [8.523, 8.858, 25.536], [1.163, 5.839, 19.729], [6.123, 3.612, 23.523], [2.736, 8.61, 18.218], [6.268, 3.566, 21.416], [10.303, 8.88, 19.964], [7.374, 3.61, 25.109], [3.278, 8.864, 25.532], [6.082, 8.862, 25.477], [4.714, 8.862, 24.002], [0.789, 2.012, 18.159], [9.966, 8.861, 24.013], [3.277, 1.861, 25.531], [7.615, 4.819, 20.794], [3.593, 3.61, 23.714], [9.551, 0.325, 19.838], [8.999, 8.852, 18.232], [2.273, 7.434, 16.463], [3.598, 7.111, 23.722], [1.99, 5.139, 17.845], [4.713, 1.862, 24.002], [7.377, 0.109, 25.109], [0.833, 1.862, 25.49], [9.965, 1.861, 24.014], [2.127, 3.609, 25.112], [8.328, 0.275, 21.546], [9.427, 10.388, 15.915], [8.846, 7.113, 23.717], [6.077, 5.361, 25.48], [2.127, 7.11, 25.113], [6.124, 7.109, 23.521], [0.876, 7.113, 23.528], [4.575, 4.986, 21.902], [3.597, 0.113, 23.715], [0.564, 4.013, 20.434], [4.291, 2.616, 15.526], [2.132, 0.11, 25.114], [9.687, 9.094, 21.837], [3.791, 6.915, 21.429], [9.78, 1.795, 21.939], [1.173, 9.992, 17.417], [4.259, 2.078, 21.815], [0.829, 5.365, 25.481], [3.162, 3.996, 19.766], [8.52, 5.363, 25.532], [4.711, 5.36, 24.004], [6.019, 6.61, 16.817], [6.081, 1.863, 25.476], [3.875, 8.899, 21.983], [9.844, 6.738, 20.264], [8.411, 5.662, 19.196], [7.161, 1.884, 21.429], [8.85, 0.11, 23.723], [0.876, 0.109, 23.533], [6.125, 0.11, 23.523], [5.924, 8.63, 19.378], [9.961, 5.364, 24.008], [9.565, 2.43, 16.21], [10.056, 5.58, 17.925], [5.549, 6.005, 14.962], [10.045, 7.57, 15.972], [2.923, 7.091, 19.663], [1.894, 1.757, 20.993], [1.02, 0.593, 12.259], [1.549, 1.414, 15.49], [4.581, 7.53, 13.115], [0.483, 0.987, 16.721], [4.145, 9.858, 19.468], [4.288, 3.663, 18.449], [4.901, 0.762, 16.609], [8.9, 8.763, 16.5], [8.175, 3.382, 16.9], [4.969, 2.161, 13.88], [1.69, 9.588, 20.16], [9.692, 4.152, 13.781], [7.139, 1.13, 11.553], [5.735, 3.416, 19.373], [8.262, 4.298, 14.94], [7.141, 7.114, 18.582], [1.0, 6.189, 16.77], [0.737, 5.282, 15.3], [8.695, 3.333, 18.614], [3.638, 10.108, 16.634], [6.767, 2.407, 16.71], [0.906, 7.645, 18.518], [4.712, 5.016, 17.421], [5.49, 7.222, 20.579]]}, "structure_after_r2SCAN": {"cell_angstrom": [10.5, 10.5, 31.0], "elements": "O O O O Si O Si O O O O O Si O O Si Si Si O Si Si O O O Si O Si O O Si O O O Si O O O O O Si Si O O Si O O O O O Si Si O O O O O O Si Si O Si O O O Si Si O O Si O O Si O O Hf Hf O O O O O O O O O Hf Hf O Hf O Hf Hf Hf Hf O O Hf O Hf O O O O O O O O Hf Hf O Hf Hf Hf O O O Hf O O O O O O Hf O Hf O O O O O O Hf Hf O O O Hf O O O O Hf Hf O O O O O O O O O Mo O Mo Mo Mo Mo Te O Te O O O O Mo O O O O O O O", "tags": "101100001101111010111001000011101101111100010001011101000000111001010010112112121122211212111222212212111212222211222221211211111212212111122212111111111111111111111111111111", "positions_angstrom": [[4.042, 7.782, 10.541], [8.443, 6.073, 8.006], [6.084, 5.379, 12.349], [5.398, 0.676, 14.689], [9.724, 2.888, 8.487], [2.887, 0.908, 8.191], [4.263, 3.494, 7.159], [10.034, 6.24, 5.996], [0.914, 9.34, 10.198], [1.669, 3.436, 12.263], [4.219, 4.968, 6.492], [10.184, 6.636, 10.4], [3.612, 1.757, 9.369], [5.455, 5.628, 9.828], [1.335, 6.062, 12.418], [7.697, 0.242, 6.017], [2.061, 1.844, 12.074], [8.454, 5.959, 6.372], [5.061, 9.862, 11.942], [2.401, 4.906, 12.095], [4.954, 5.954, 13.376], [3.634, 6.554, 8.354], [2.22, 6.694, 6.19], [8.982, 2.128, 9.787], [1.938, 1.7, 7.105], [7.77, 4.581, 5.782], [6.352, 8.117, 6.276], [4.83, 7.526, 6.132], [7.956, 5.656, 10.479], [5.927, 0.22, 10.879], [8.646, 3.172, 12.296], [3.028, 2.708, 6.403], [8.92, 8.817, 9.182], [9.178, 5.722, 9.442], [8.655, 2.882, 7.299], [6.709, 3.44, 10.546], [7.045, 5.073, 17.212], [3.652, 4.938, 13.144], [2.551, 1.822, 10.555], [7.94, 2.471, 11.036], [7.491, 9.409, 8.66], [9.236, 10.458, 5.573], [0.541, 7.594, 8.09], [1.097, 9.505, 11.805], [6.641, 9.567, 5.544], [3.904, 3.24, 8.751], [10.012, 4.357, 9.122], [6.671, 9.646, 9.985], [6.643, 8.289, 7.859], [4.004, 6.31, 9.87], [6.538, 5.021, 10.836], [2.585, 9.1, 12.259], [7.672, 0.173, 7.651], [0.054, 8.377, 12.402], [0.144, 10.117, 7.858], [0.609, 8.67, 5.689], [5.844, 3.1, 6.988], [0.024, 8.908, 8.938], [0.727, 7.261, 6.49], [7.322, 1.73, 5.464], [-0.072, 6.774, 12.028], [3.315, 1.532, 13.073], [2.989, 5.281, 10.629], [1.306, 0.767, 5.933], [0.179, 10.134, 6.228], [4.072, 8.567, 11.954], [0.671, 2.4, 7.906], [9.31, 5.946, 12.895], [3.73, 6.478, 6.756], [7.495, 7.1, 5.73], [4.959, 1.089, 9.922], [7.357, 3.101, 6.371], [6.916, 8.21, 15.806], [6.703, 9.66, 20.307], [6.892, 7.133, 24.862], [2.133, 3.576, 21.463], [5.869, 10.371, 17.429], [8.04, 1.884, 25.29], [1.765, 5.622, 21.357], [8.366, 3.635, 23.477], [3.888, 1.902, 17.808], [4.349, 7.905, 17.487], [2.79, 5.38, 25.288], [0.392, 3.631, 23.284], [0.353, 8.883, 25.243], [2.787, 0.146, 20.903], [-0.414, 2.197, 19.876], [8.041, 8.882, 25.29], [0.775, 5.912, 19.562], [5.64, 3.636, 23.278], [2.364, 8.676, 18.017], [5.965, 3.712, 21.223], [9.896, 8.98, 19.75], [6.892, 3.633, 24.864], [2.796, 8.887, 25.286], [5.599, 8.885, 25.231], [4.232, 8.886, 23.757], [0.468, 1.976, 17.945], [9.483, 8.884, 23.768], [2.795, 1.884, 25.286], [7.388, 4.885, 20.659], [3.111, 3.633, 23.469], [9.101, 0.382, 19.602], [8.662, 8.926, 17.968], [1.923, 7.471, 16.261], [3.116, 7.134, 23.477], [1.556, 5.22, 17.688], [4.231, 1.885, 23.757], [6.895, 0.132, 24.863], [0.351, 1.885, 25.245], [9.483, 1.884, 23.769], [1.645, 3.632, 24.867], [7.869, 0.342, 21.33], [9.098, 10.492, 15.669], [8.364, 7.137, 23.472], [5.595, 5.384, 25.234], [1.645, 7.133, 24.868], [5.642, 7.132, 23.276], [0.394, 7.136, 23.283], [4.213, 4.994, 21.646], [3.115, 0.136, 23.47], [0.251, 4.06, 20.211], [4.082, 2.669, 15.519], [1.65, 0.133, 24.869], [9.238, 9.156, 21.598], [3.427, 6.94, 21.197], [9.293, 1.881, 21.676], [0.894, 10.01, 17.105], [3.72, 2.024, 21.587], [0.347, 5.388, 25.235], [2.826, 3.949, 19.497], [8.037, 5.386, 25.287], [4.229, 5.383, 23.759], [5.693, 6.653, 16.698], [5.599, 1.886, 25.23], [3.487, 8.928, 21.717], [9.489, 6.84, 20.082], [8.043, 5.819, 19.043], [6.665, 1.936, 21.175], [8.368, 0.133, 23.478], [0.394, 0.132, 23.288], [5.643, 0.133, 23.277], [5.493, 8.711, 19.176], [9.479, 5.387, 23.763], [9.327, 2.536, 16.029], [9.6, 5.652, 17.715], [5.419, 5.888, 14.876], [9.685, 7.67, 15.738], [2.495, 7.164, 19.464], [1.388, 1.769, 20.722], [0.971, 0.613, 12.217], [1.259, 1.519, 15.257], [4.541, 7.488, 13.047], [0.186, 1.024, 16.461], [3.72, 9.911, 19.247], [4.015, 3.693, 18.244], [4.706, 0.757, 16.514], [8.529, 8.859, 16.243], [7.946, 3.44, 16.804], [4.843, 2.317, 13.89], [1.273, 9.627, 19.907], [9.552, 4.233, 13.819], [7.081, 1.151, 11.539], [5.462, 3.648, 19.186], [8.071, 4.443, 14.92], [6.805, 7.243, 18.38], [0.614, 6.302, 16.626], [0.341, 5.362, 15.136], [8.518, 3.257, 18.504], [3.406, 10.161, 16.404], [6.598, 2.383, 16.613], [0.498, 7.688, 18.247], [4.283, 5.099, 17.243], [5.096, 7.206, 20.292]]}, "run_times": ["melt and quench of 2 cells with the learned potential PET-MAD, 64 runs (174 atoms): 2,649 to 7,517 s each on 4 vCPUs (AMD EPYC, Intel Xeon).", "r²SCAN relaxation, 128 runs (174 atoms): 119 to 996 s each on 16 vCPUs (AMD EPYC, Intel Xeon).", "HSE06 single point, 4 runs (174 atoms): 611 to 1,104 s each on 16 vCPUs (AMD EPYC, Intel Xeon)."]}